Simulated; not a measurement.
{"formula": "Li2BeSiO4", "space_group": "C222_1", "property": "lattice thermal conductivity", "of": {"temperature_K": 600}, "method": {"name": "the phonons' Boltzmann equation with three-phonon, four-phonon and isotope scattering, and wave-like tunnelling between branches, on forces from r²SCAN", "program": "The DFT code, phono3py 4.13 and FourPhonon 1.3, with our own scripts for the force constants", "known_error": "In our test of r²SCAN near 300 K on 7 crystals with such strongly damped phonons, it was typically a factor of 1.4 from the measured value, and mostly too low."}, "notes": ["The crystal is taken as perfectly ordered, and any mixing of its elements on one kind of site, as in a solid solution, would usually lower the conductivity, and greatly if their masses differ widely.", "The conductivity is a mean over directions, for the perfect lattice as it is at 0 K, whether or not that survives to this temperature.", "The force constants were fitted to the forces in 86 randomly displaced supercells, with Born charges found by perturbation theory with r²SCAN.", "The strongest bonds set the cubic forces' share, which says little of a loosely held atom.", "The carriers' medians are weighted by the heat that each mode carries, and that of the free path needn't be the product of the other two. These medians follow whichever modes still carry the heat, so more scattering can raise them.", "Branches are counted from the lowest at each wavevector.", "The phonons' mesh has 350 wavevectors, and a listed mode's share of the heat is that of all its equivalent wavevectors together. The modes nearest Γ also stand for the longer waves that the mesh misses, so their shares, and those of the lowest frequencies, depend on the mesh.", "Tunnelling between branches is in the conductivity, and is left out of the shares of the heat and of the medians.", "An element's sites are numbered in the order in which the structure lists them.", "Wavevectors q are in the reciprocal axes of the conventional cell.", "The remaining notes are on the crystal's structure and ground state.", "A real form can lie above another if it is made at high pressure or temperature. DFT can also misrank two forms, as r²SCAN puts rutile above anatase, and hcp Co above bcc.", "The gap in r²SCAN is typically 20 to 30% too narrow, by our tests."], "caution": "Some of these results are doubtful; see the notes after them.", "structure": {"cell": {"a": 6.842, "b": 6.903, "c": 6.091}, "sites": [["Li", "4a", 0.1819, 0, 0], ["Li", "4b", 0, 0.3035, 0.25], ["Be", "4a", 0.8193, 0, 0], ["Si", "4b", 0, 0.68, 0.25], ["O", "8c", 0.0307, 0.1861, 0.5332], ["O", "8c", 0.1868, 0.466, 0.7808]], "relaxed_in": "r²SCAN", "starting_structure": "a calculated one from the Materials Project"}, "values": {"conductivity_W_per_m_K": 7.2, "conductivity_by_axis_W_per_m_K": {"a": 6.2, "b": 6.7, "c": 8.6}, "isotopically_pure_conductivity_W_per_m_K": 7.2, "conductivity_in_100_nm_grains_W_per_m_K": 5.4, "conductivity_by_axis_within_one_100_nm_grain_W_per_m_K": {"a": 4.7, "b": 5.0, "c": 6.4}, "frequency_below_which_heat_is_carried_in_100_nm_grains_cm-1": {"50%": 113, "90%": 343}, "percent_of_heat_by_the_lowest_three_branches_in_100_nm_grains": 76, "lattice_thermal_diffusivity_mm2_per_s": 1.8, "isochoric_heat_capacity_MJ_per_m3_K": 3.97, "heat_carriers": {"median_free_path_nm": 29, "median_speed_km_per_s": 5.0, "median_lifetime_ps": 4.8, "percent_of_heat_capacity_that_carries_half_the_heat": 0.48}, "frequency_below_which_heat_is_carried_cm-1": {"50%": 92, "90%": 269}, "percent_of_heat_by_frequency_cm-1": {"0 to 50": 11, "50 to 100": 42, "100 to 150": 25, "150 to 200": 8, "200 to 250": 3, "250 to 300": 1, "300 to 350": 2, "350 to 400": 2, "over 400": 5}, "percent_of_heat_by_branch": {"1": 28, "2": 37, "3": 18, "4": 3, "5": 2, "6": 1, "7 to 48": 11}, "modes_that_carry_the_most_heat": [{"branch": 2, "at": "q = (0, 0, 1/7)", "equivalent_wavevectors": 2, "frequency_cm-1": 47, "speed_km_per_s": 6.0, "lifetime_ps": 36, "percent_of_heat": 5.1}, {"branch": 2, "at": "q = (1/5, 1/5, 0)", "equivalent_wavevectors": 4, "frequency_cm-1": 78, "speed_km_per_s": 5.4, "lifetime_ps": 15, "percent_of_heat": 4.0}, {"branch": 2, "at": "q = (0, 1/5, 0)", "equivalent_wavevectors": 2, "frequency_cm-1": 55, "speed_km_per_s": 5.5, "lifetime_ps": 23, "percent_of_heat": 3.8}, {"branch": 1, "at": "q = (0, 0, 1/7)", "equivalent_wavevectors": 2, "frequency_cm-1": 45, "speed_km_per_s": 5.8, "lifetime_ps": 28, "percent_of_heat": 3.8}, {"branch": 2, "at": "q = (1/5, 0, 0)", "equivalent_wavevectors": 2, "frequency_cm-1": 56, "speed_km_per_s": 5.5, "lifetime_ps": 20, "percent_of_heat": 3.4}, {"branch": 2, "at": "q = (1/5, 1/5, 1/7)", "equivalent_wavevectors": 8, "frequency_cm-1": 85, "speed_km_per_s": 5.1, "lifetime_ps": 8.1, "percent_of_heat": 3.3}, {"branch": 1, "at": "q = (0, 1/5, 1/7)", "equivalent_wavevectors": 4, "frequency_cm-1": 59, "speed_km_per_s": 4.7, "lifetime_ps": 16, "percent_of_heat": 3.0}, {"branch": 3, "at": "q = (1/5, 0, 0)", "equivalent_wavevectors": 2, "frequency_cm-1": 82, "speed_km_per_s": 8.2, "lifetime_ps": 6.7, "percent_of_heat": 2.5}], "heat_capacity_weighted_anharmonic_linewidth_percent_of_frequency": 4.2, "cubic_forces_at_classical_thermal_displacements_percent_of_harmonic": 22, "four_phonon_percent_of_heat_carrying_phonons_scattering": 10, "tunnelling_percent_of_conductivity": 15}, "ground_state": {"method": "r²SCAN", "program": "dft", "energy_above_hull_meV_per_atom": 7, "magnetic_order": "none"}, "notes_on_the_results": {"notes": ["The conductivity would be 11% higher without four-phonon scattering, and unchanged in the relaxation-time approximation.", "Our own correction for the longest sound waves, which phono3py's mesh samples poorly, gives 16% of the conductivity.", "The grains' walls are taken to scatter every phonon. The conductivity in grains includes 1.1 W/(m K) of tunnelling, which was calculated again with the walls' scattering added to the modes' widths. The values by axis within one grain include tunnelling.", "Tunnelling isn't calculated again for the mean values without four-phonon scattering and with one isotope of each element, but is held at 1.1 W/(m K).", "By the fitted force constants, the lowest optical mode at Γ is 138 cm⁻¹, with 70% of its kinetic energy on O (37% on O1 and 33% on O2), 16% on Li and 10% on Si; and the lowest mode of the waves that double the cell, at q = (1/2, 1/2, 0), is 130 cm⁻¹, with 59% of its kinetic energy on O (36% on O2 and 23% on O1), 21% on Si and 17% on Li (10% on Li2). A mode can be low because its atoms are heavy, so these shares needn't show which atom is held most loosely.", "At 600 K its phonons are strongly damped. Heat then also shifts their frequencies, which is left out, and can change the value by a third or more.", "A separate calculation of its harmonic spectrum, by frozen waves, found no imaginary mode at its own wavevectors.", "The remaining notes are on the crystal's structure and ground state.", "The crystal lies 7 meV per atom above another structure of this formula, one from the Materials Project in space group Pc."]}, "run_times": {"this_property": ["Drawing of randomly displaced supercells: 2 s on 4 vCPUs (AMD EPYC).", "r²SCAN single point, 54 runs: from 4 s (48 atoms, 18 k-points) to 10 s (80 atoms, 2×2×2 k-mesh) on 16 vCPUs (AMD EPYC), summing to 6.4 min.", "r²SCAN single point, 36 runs: from 7 s (48 atoms, 2×2×2 k-mesh) to 17 s (80 atoms, 4 k-points) on 4 vCPUs (AMD EPYC), summing to 6.9 min.", "r²SCAN DFPT permittivity and Born charges with their ground state (16 atoms, 72 k-points, further k-points of its own for the field's response): 9 s on 16 vCPUs (AMD EPYC).", "phono3py and FourPhonon, phonon Boltzmann transport with three-phonon scattering and randomly sampled four-phonon processes, after a fit of force constants to given forces (16 atoms, 350 three-phonon q-points): 5.1 min on 16 vCPUs (AMD EPYC).", "Together these used 3.6 vCPU-hours."]}}